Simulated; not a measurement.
{"defect": "P in place of Si", "passivant": "H", "place": "2.9 Å into the Si₀.₇₅Ge₀.₂₅ from interface 1, strained Si₀.₇₅Ge₀.₂₅(110) under SiO₂", "stack": "SiO₂ on strained Si₀.₇₅Ge₀.₂₅(110)", "series": ["H beside an impurity on one Si site of Si₀.₇₅Ge₀.₂₅ (at Si103) in a stack of SiO₂ on strained Si₀.₇₅Ge₀.₂₅(110), by the impurity"], "model": "The clean cell has 231 atoms and is 10.9 × 11.5 Å in the plane. It repeats 19 Å of Si₀.₇₅Ge₀.₂₅ and 12 Å of amorphous SiO₂, with no vacuum. In the plane the Si₀.₇₅Ge₀.₂₅ has r²SCAN's lattice constant of Si (a = 5.444 Å). The alloy has its share of Ge in each plane, at random, but its atoms that bond to the film's anions are all Si, and so are those that bear H. Its band edges are those of a 16-atom cell, which in r²SCAN lay within 0.06 eV (about 10% of the gap) of the mean of six random 64-atom ones. The film is one small, fully bonded network of about 2.3 g/cm³, which stands in for the glass. The channel's atoms with one, two and three bonds to O number 10, 1 and 0 at interface 1, and 10, 0 and 0 at interface 2. The cell has the bonds of a model of SiO₂ on Si(110). That is one of 48 networks that were annealed by switching bonds under a model of springs, with six H atoms on chosen sorts of site. The learned potential PET-MAD relaxed the lowest, and r²SCAN chose among eight for a low energy, a clean gap, a small field in the channel and a usual density. The cell was aged until 47 anneals and pushes with PET-MAD proposed nothing that r²SCAN put 0.01 eV lower. r²SCAN then relaxed its atoms and its period. A real interface has many local structures, and this is only one.", "method": "Plane-wave PAW DFT in our DFT code, with waves that fade out about a cutoff of 510 eV and end at 561, the one k-point (¼, ¼, ¼) and 0.01 eV of Gaussian smearing. The meta-GGA r²SCAN and the screened hybrid HSE06 each relaxed all the atoms, at a fixed lattice. The learned potential PET-MAD, which knows no charge, relaxed 48 starts of the bare defect and 139 with the passivant, and proposed their forms. Rough neutral single points, and then the relaxed states' orbitals, suggested which charges could be stable with the Fermi level between about -0.3 and 1.1 eV on HSE06's scale below. No charge past ±4 was tried, nor past ±2 in a cell that differs from the clean one only by an O atom or an added H. r²SCAN relaxed the likeliest forms, and any that were built by rule, with the charge +1, 0 or −1 when bare and +2, +1 or 0 with the passivant. In each charge that the bare defect or the passivated one held, it also relaxed any new form among the lowest two that another learned potential found from those forms and 32 or more distortions. For the bare and the passivated defect that search had two rounds, whose starts and forms are counted together, repeats included. The second had more and other distortions, and handed up to twice as many forms to r²SCAN. HSE06 relaxed the lowest of them, and further starts. Each charge's lowest state was then solved again with a free spin and a search for lower electronic states. A charge counts only if it stays at the defect, and its periodic images are removed by this study's own solution of Komsa and Pasquarello's model for layered dielectrics. The single points are only of the charges that HSE06 holds. So small a cell can't show a shallow level. A layer's band edges are calculated apart, in the same functional on a k-mesh, and lined up by the potential at its inner atoms. They are the bulk material's, and lack a thin layer's confinement, though a monolayer's are those of the lone sheet. A crystal's have r²SCAN's shift from spin–orbit coupling, which nothing else has, and a glass's lie in the tails of its bands. No energy has vibrations or temperature.", "known_errors": "Against 10 measured activation energies of H₂'s reaction with dangling bonds and of the H's loss, with zero-point terms, HSE06 was 0.35 eV off on average (16% of their size). That missed our marks, but beat predicting no change between like cases. The others' mean misses were: HISS 0.36 eV (17%), r²SCAN 0.39 eV (18%). At the Si and Ge of a channel, its barriers counted from H₂ in the gas were on average 0.33 eV too low (21%), and its energies to free an H atom 0.48 eV too high (18%). Some of the measured barriers count from H₂ dissolved in the oxide, which could move that first error by 0.1 eV (6%) either way. Those are all in Si, SiGe, SiC or SiO₂, and no other material's, passivant's or step's energy was checked. r²SCAN's anharmonic X–H stretches were on average 2.6% from 12 measured ones, some of them on free surfaces. That failed our check, as it did no better between like cases than predicting no change. Against 10 measured levels of dangling bonds at Si and SiC under SiO₂, HSE06 was 0.58 eV off on average (28% of the gap). That failed our check, as it did no better between like cases than predicting no change. On Si its +1/0 levels were on average 0.31 eV too low (28%), and its 0/−1 levels 0.13 eV too high (12%). On SiC those of a C adatom over a second-layer C, which may not be the measured centre, were 2.01 eV too high (62%). Against 46 measured levels of main-group defects in bulk crystals, placed in the middle of such stacks' channels, HSE06 gave a value for 43, and was 0.13 eV off on average (7% of the gap). That missed our marks, but beat predicting no change between like cases. Against 24 measured levels of transition metals placed likewise, HSE06 was 0.18 eV off on average (13% of the gap). That passed our check. Against 9 measured levels in insulators, which are less surely assigned, HSE06 gave a value for 7, and was 0.54 eV off on average (8% of the insulator's calculated gap), mostly too low. That missed our marks, but beat predicting no change between like cases. Against 36 measured valence offsets at insulators, HSE06 was 0.73 eV off on average (36% of their size), mostly too low. That missed our marks, but beat predicting no change between like cases. HSE06's isotropic hyperfine couplings were a median of 22% from 9 measured ones. That missed our marks, but beat predicting no change between like cases. A 4×4 k-mesh moved r²SCAN's formation energies of seven defects by up to 0.03 eV (about 1%) in a stack on Si that is 12 Å wide, and a Si vacancy's by 0.18 eV (about 5%) in one of 11 Å. The search for forms had one round unless the method says two, and it can miss a lower one, above all in a glass. After one round, a harder search put some charge over 0.1 eV lower in r²SCAN in 18 of 70 random defects, by 0.55 eV on average (19% of those formation energies) and up to 1.3. After two, a third round did so in 8 of 50 others, by 0.47 eV on average (23% of those formation energies) and up to 1.0. A state with fewer than two unpaired electrons had our DFT code's light search for lower electronic states, and its standard one lowered none of 180 such states. In 139 defects, VASP's r²SCAN levels on the same structures differed by 0.02 eV on average (0.8% of the first layer's HSE06 gap). In 73 cases drawn at random, a wider search from another seed found a passivated form over 0.1 eV lower in r²SCAN for 21, by up to 3.44 eV (74% of its binding energy). In 69 cases, VASP's r²SCAN binding energy on the same structures differed by 0.03 eV on average (0.5%).", "notes": ["The lone interstitial: In HSE06's charge +1 it brings the new bonds Si57–H232 and Si65–H232. In HSE06's charge −1 it brings the new bond Si65–H232.", "Bare: None of the other charges that were tried gave HSE06 a deep level in that range. This cell can't show a shallow level.", "With the passivant: In HSE06's charge +1 the defect's rebonding has left Si111 short of a bond, about 4 Å away and 1.0 Å into the Si₀.₇₅Ge₀.₂₅ from interface 1, strained Si₀.₇₅Ge₀.₂₅(110) under SiO₂. In charge +1 an unpaired electron is centred there. A carrier on such an atom counts as staying at the defect, but the place given and the model of the images don't follow it there. ", "With the passivant: In charge +1 it lies 1.6 Å into the Si₀.₇₅Ge₀.₂₅ from interface 1, strained Si₀.₇₅Ge₀.₂₅(110) under SiO₂.", "With the passivant: At a level outside the gap of Si₀.₇₅Ge₀.₂₅, one of the two charges would in time give its carrier to those bands. It stays at the defect here, since this thin cell's gap is wider or its own atoms hold it."], "conventions": "Edges, levels and orbitals count from each functional's own valence edge of Si₀.₇₅Ge₀.₂₅, where that layer comes nearest to the bare defect, though a lone interstitial inside that layer counts from the edge at its own place. A built-in field makes that edge vary with depth, which moves any energy that changes the charge. A binding energy is what it takes to remove the passivant, and a reaction energy is negative where passivation gives energy off. An energy at an edge or at mid-gap has the Fermi level there in Si₀.₇₅Ge₀.₂₅, and each defect in its lowest held charge. Atoms keep their numbers in the clean stack, added ones follow those, and z runs across the layers. Each near atom is at its periodic image nearest the defect, so a bond may cross the cell's edge. An IAO charge is an atom's charge in our DFT code's intrinsic atomic orbitals.", "band_edges_eV": {"HSE06": {"Si₀.₇₅Ge₀.₂₅": {"valence": 0.0, "conduction": 0.9}, "amorphous SiO₂": {"valence": -3.82, "conduction": 3.66}}, "HISS": {"Si₀.₇₅Ge₀.₂₅": {"valence": 0.0, "conduction": 1.16}, "amorphous SiO₂": {"valence": -4.32, "conduction": 4.22}}, "TASK": {"Si₀.₇₅Ge₀.₂₅": {"valence": 0.0, "conduction": 0.82}, "amorphous SiO₂": {"valence": -3.56, "conduction": 4.94}}, "r²SCAN": {"Si₀.₇₅Ge₀.₂₅": {"valence": 0.0, "conduction": 0.55}, "amorphous SiO₂": {"valence": -3.21, "conduction": 3.15}}, "G₀W₀ from HSE06, in the bulk crystal, on HSE06's scale, with no like correction to the defect's levels": {"known_error": "G₀W₀'s edges aren't shown to be better than the hybrids'. It has no vertex terms or vibrations, its gap of Si is 1.41 eV, or 26% over the 1.12 measured at room temperature, and a start from r²SCAN made seven crystals' gaps 6 to 15% narrower.", "Si₀.₇₅Ge₀.₂₅": {"valence": -0.55, "conduction": 0.61}}}, "binding_energy_eV": {"against a free H atom": {"with both in charge +1": {"HSE06": 0.75, "HISS": 0.69, "r²SCAN": 0.94}, "at the valence edge": {"HSE06": 1.3, "HISS": 1.24, "r²SCAN": 1.53}, "at mid-gap": {"HSE06": 1.75, "HISS": 1.74, "r²SCAN": 1.81}, "at the conduction edge": {"HSE06": 2.19, "HISS": 2.32, "r²SCAN": 2.08}}, "against interstitial H, as found at one place 9.5 Å into the Si₀.₇₅Ge₀.₂₅": {"at the valence edge, where HSE06 gives that the charge +1": {"HSE06": 0.14, "r²SCAN": 0.47}, "at mid-gap, where HSE06 gives that the charge +1": {"HSE06": 1.03, "r²SCAN": 1.02}, "at the conduction edge, where HSE06 gives that the charge −1": {"HSE06": 1.09, "r²SCAN": 1.03}}}, "reaction_energy_at_mid-gap_eV": {"exchanging atoms with H₂ molecules": {"HSE06": 0.52, "HISS": 0.52, "r²SCAN": 0.53}}, "effect on the gap of Si₀.₇₅Ge₀.₂₅": {"bare, it has the charge +1 across the gap, as a fixed charge or an ionised donor; with the passivant, it is neutral across the gap": ["HSE06", "TASK", "r²SCAN"], "bare, it has the charge +1 across the gap, as a fixed charge or an ionised donor; with the passivant, it has a deep level in the gap": ["HISS"]}, "lowest_held_charges_as_the_Fermi_level_rises_through_that_gap": {"bare": {"HSE06": ["+1"], "HISS": ["+1"], "TASK": ["+1"], "r²SCAN": ["+1"]}, "passivated": {"HSE06": ["0"], "HISS": ["+2", "0"], "TASK": ["0"], "r²SCAN": ["0"]}}, "charge_transition_levels_eV": {"bare": "No deep level was found.", "passivated": {"+2/+1, which are never the lowest together in HSE06": {"HSE06": 0.34, "HISS": 0.55, "TASK": 0.01, "r²SCAN": 0.06}, "+2/0": {"HSE06": -0.11, "HISS": 0.04, "TASK": -0.29, "r²SCAN": -0.27}, "+1/0, which are never the lowest together in HSE06": {"HSE06": -0.55, "HISS": -0.48, "TASK": -0.6, "r²SCAN": -0.59}}}, "agreement_of_the_functionals": {"spread_of_the_binding_energy_at_mid-gap": "0.07 eV, or 4% of HSE06's binding energy", "all_give_the_reaction_with_the_elements_one_sign": true}, "bare_at_mid-gap_in_HSE06": [{"charge": "+1", "net_spin_moment_mu_B": 0, "atoms": [{"atom": "P232", "bonds_angstrom": {"Si97": 2.295, "Si114": 2.308, "Ge87": 2.379, "Ge105": 2.425}, "bond_angles_degrees": [107.4, 108.3, 108.4, 110.6, 110.8, 111.4], "iao_charge": -0.04}], "new_bonds_angstrom": {"Ge87–P232": 2.38, "Si97–P232": 2.29, "Ge105–P232": 2.43, "Si114–P232": 2.31}, "largest_move_of_a_host_atom_angstrom": {"within 5 Å": 0.16, "beyond": 0.12}, "included_correction_for_periodic_images_eV": 0.03}], "passivated_in_HSE06": [{"charge": "+2", "net_spin_moment_mu_B": 0, "atoms": [{"atom": "P232", "bonds_angstrom": {"Si114": 2.294, "Si97": 2.297, "Ge87": 2.385, "Ge105": 2.426}, "bond_angles_degrees": [105.6, 107.4, 109.0, 111.0, 111.5, 112.2], "iao_charge": -0.04}, {"atom": "H233", "bonds_angstrom": {"Si116": 1.628, "Si108": 1.655}, "bond_angles_degrees": [164.7], "iao_charge": -0.16}, {"atom": "Si108", "bonds_angstrom": {"H233": 1.655, "Si107": 2.319, "Si96": 2.322, "Ge106": 2.374}, "bond_angles_degrees": [98.0, 105.4, 107.5, 113.1, 114.0, 116.8], "iao_charge": 0.23, "iao_charge_in_the_clean_stack": -0.03}, {"atom": "Si116", "bonds_angstrom": {"O176": 1.617, "H233": 1.628, "Si114": 2.332, "Si115": 2.384}, "bond_angles_degrees": [96.6, 102.2, 104.3, 105.4, 120.4, 125.0], "iao_charge": 0.74, "iao_charge_in_the_clean_stack": 0.51}], "new_bonds_angstrom": {"Ge87–P232": 2.39, "Si97–P232": 2.3, "Ge105–P232": 2.43, "Si108–H233": 1.65, "Si114–P232": 2.29, "Si116–H233": 1.63}, "broken_bonds_angstrom": {"Si108–Si116": 3.25}, "largest_move_of_a_host_atom_angstrom": {"within 5 Å": 0.44, "beyond": 0.36}, "localised_orbitals": [{"eV": 0.6, "spin": "both", "filling": 0.0, "share_on_the_near_atoms": 0.67, "largest_shares": {"Si108": 0.2, "Si116": 0.13, "H233": 0.12, "Si115": 0.03}}], "included_correction_for_periodic_images_eV": 0.13}, {"charge": "+1", "net_spin_moment_mu_B": 1, "atoms": [{"atom": "P232", "bonds_angstrom": {"Si97": 2.295, "Si114": 2.315, "Ge87": 2.379, "Ge105": 2.437}, "bond_angles_degrees": [107.1, 108.1, 109.4, 110.3, 110.7, 111.2], "iao_charge": -0.04}, {"atom": "H233", "bonds_angstrom": {"Si115": 1.514}, "iao_charge": -0.16}, {"atom": "Si111", "bonds_angstrom": {"O170": 1.626, "Si110": 2.354, "Si102": 2.355}, "bond_angles_degrees": [108.2, 110.3, 112.5], "iao_charge": 0.6, "iao_charge_in_the_clean_stack": 0.55}, {"atom": "Si115", "bonds_angstrom": {"H233": 1.514, "O227": 1.673, "Si104": 2.389, "Si116": 2.408}, "bond_angles_degrees": [90.1, 90.5, 97.8, 107.4, 122.7, 129.0], "iao_charge": 0.53, "iao_charge_in_the_clean_stack": 0.5}], "new_bonds_angstrom": {"Ge87–P232": 2.38, "Si97–P232": 2.3, "Ge105–P232": 2.44, "Si114–P232": 2.32, "Si115–H233": 1.51}, "broken_bonds_angstrom": {"Si111–Si115": 2.78}, "largest_move_of_a_host_atom_angstrom": {"within 5 Å": 0.54, "beyond": 0.11}, "hirshfeld_spins": {"Si111": 0.33, "Si115": 0.12, "Si116": 0.06, "Si110": 0.06}, "hyperfine_couplings_MHz": [{"atom": "Si111", "isotope": "Si-29", "isotropic": -272.7, "principal_values": [-363.9, -228.3, -226.0]}, {"atom": "H233", "isotope": "H-1", "isotropic": 85.3, "principal_values": [83.5, 84.6, 87.8]}, {"atom": "Si104", "isotope": "Si-29", "isotropic": -67.6, "principal_values": [-81.1, -61.8, -59.9]}, {"atom": "Si116", "isotope": "Si-29", "isotropic": -52.3, "principal_values": [-67.3, -45.7, -43.7]}], "localised_orbitals": [{"eV": 0.33, "spin": "down", "filling": 0.0, "share_on_the_near_atoms": 0.38, "largest_shares": {"Si111": 0.27, "Si115": 0.1, "Si116": 0.06, "Si104": 0.06}}], "included_correction_for_periodic_images_eV": 0.02}, {"charge": "0", "net_spin_moment_mu_B": 0, "atoms": [{"atom": "P232", "bonds_angstrom": {"Si97": 2.246, "Ge87": 2.342, "Ge105": 2.408}, "bond_angles_degrees": [103.8, 106.5, 106.8], "iao_charge": -0.18}, {"atom": "H233", "bonds_angstrom": {"Si116": 1.491}, "iao_charge": -0.12}, {"atom": "Si116", "bonds_angstrom": {"H233": 1.491, "Si114": 2.315, "Si108": 2.355, "Si115": 2.362}, "bond_angles_degrees": [90.4, 92.4, 110.2, 115.3, 118.5, 121.0], "iao_charge": -0.01, "iao_charge_in_the_clean_stack": 0.51}, {"atom": "O176", "bonds_angstrom": {"Si142": 1.604, "Si114": 1.648}, "bond_angles_degrees": [145.1], "iao_charge": -0.91, "iao_charge_in_the_clean_stack": -0.89}], "new_bonds_angstrom": {"Ge87–P232": 2.34, "Si97–P232": 2.25, "Ge105–P232": 2.41, "Si114–O176": 1.65, "Si116–H233": 1.49}, "broken_bonds_angstrom": {"Si116–O176": 3.0}, "largest_move_of_a_host_atom_angstrom": {"within 5 Å": 1.18, "beyond": 0.52}, "included_correction_for_periodic_images_eV": 0.0, "near_atoms_angstrom": {"H233": [0.61, 0.97, 0.08], "P232": [-0.61, -0.97, -0.08], "Ge105": [-2.06, 0.95, -0.1], "Si116": [1.52, 1.14, 1.25], "Ge87": [0.64, -0.88, -2.07], "Si114": [1.34, -0.67, 2.67], "Si96": [2.02, 1.08, -2.09], "Si104": [-0.76, 3.02, -0.1], "Si97": [-1.92, -2.78, -0.36], "O226": [-0.14, -0.84, 3.33], "Si108": [3.39, 1.11, -0.19], "Si93": [0.64, 2.99, -2.03], "Si115": [0.51, 3.18, 1.88], "Si120": [2.13, -2.79, 1.95], "Si88": [2.0, -2.86, -2.06], "Si119": [-3.11, -2.72, 1.6], "O186": [-2.16, -2.52, 2.95], "O176": [2.38, -0.13, 3.83], "Si99": [-0.62, -4.74, -0.16], "Si85": [-3.4, -2.79, -2.17], "Si142": [2.58, 0.91, 5.03]}}], "hydrogen's_vibrations_in_r²SCAN": {"charge": "0", "stretches_with_only_that_bond's_atoms_moving_per_cm": [{"bond": "Si116–H233", "length_angstrom": 1.485, "with_H": {"harmonic": 2149, "anharmonic_fundamental": 2066}, "with_D": {"harmonic": 1547, "anharmonic_fundamental": 1503}}], "harmonic_modes_of_its_H_with_all_other_atoms_held_per_cm": [717, 766, 2118], "their_zero_point_energy_eV": {"H": 0.223, "D": 0.158}}, "higher_forms_with_the_passivant": {"charge +2": {"r²SCAN": [{"eV_higher": 0.13, "net_spin_moment_mu_B": 0, "new_bonds_angstrom": {"Ge87–P232": 2.4, "Si97–P232": 2.29, "Ge105–P232": 2.44, "Si114–P232": 2.27, "Si114–H233": 1.57, "Si116–H233": 1.61}, "broken_bonds_angstrom": {"Si114–Si116": 3.01}}, {"eV_higher": 0.19, "net_spin_moment_mu_B": 0, "new_bonds_angstrom": {"Ge87–P232": 2.38, "Si97–P232": 2.3, "Si104–H233": 1.61, "Ge105–P232": 2.42, "Si114–P232": 2.31, "Si115–H233": 1.62}, "broken_bonds_angstrom": {"Si104–Si115": 3.21}}, {"eV_higher": 0.27, "net_spin_moment_mu_B": 0, "new_bonds_angstrom": {"Ge87–P232": 2.39, "Si93–H233": 1.66, "Si97–P232": 2.3, "Si104–H233": 1.59, "Ge105–P232": 2.42, "Si114–P232": 2.31}, "broken_bonds_angstrom": {"Si93–Si104": 3.21}}, {"eV_higher": 0.44, "net_spin_moment_mu_B": 0, "new_bonds_angstrom": {"Ge87–P232": 2.39, "Si97–P232": 2.29, "Si104–H233": 1.6, "Ge105–P232": 2.39, "Ge105–H233": 1.66, "Si114–P232": 2.32}, "broken_bonds_angstrom": {"Si104–Ge105": 3.22}}, {"eV_higher": 0.56, "net_spin_moment_mu_B": 0, "new_bonds_angstrom": {"Ge87–P232": 2.35, "Si97–P232": 2.27, "Ge105–H233": 1.87, "Si114–P232": 2.3, "P232–H233": 1.48}}, {"eV_higher": 0.74, "net_spin_moment_mu_B": 0, "new_bonds_angstrom": {"Ge87–H233": 1.91, "Si97–P232": 2.29, "Ge105–P232": 2.4, "Si114–P232": 2.31, "P232–H233": 1.45}}]}, "charge +1": {"HSE06": [{"eV_higher": 0.04, "net_spin_moment_mu_B": 1, "new_bonds_angstrom": {"Ge87–P232": 2.34, "Si97–P232": 2.25, "Ge105–H233": 1.81, "Si114–P232": 2.29, "P232–H233": 1.53}}, {"eV_higher": 0.12, "net_spin_moment_mu_B": 1, "new_bonds_angstrom": {"Ge87–P232": 2.39, "Si97–P232": 2.3, "Ge105–P232": 2.42, "Si114–P232": 2.3, "Si116–H233": 1.54}, "broken_bonds_angstrom": {"Si108–Si116": 3.41}}], "r²SCAN": [{"eV_higher": 0.08, "net_spin_moment_mu_B": 1, "new_bonds_angstrom": {"Ge87–P232": 2.34, "Si97–P232": 2.25, "Ge105–H233": 1.79, "Si114–P232": 2.28, "P232–H233": 1.55}}, {"eV_higher": 0.17, "net_spin_moment_mu_B": 1, "new_bonds_angstrom": {"Ge87–P232": 2.39, "Si97–P232": 2.3, "Ge105–P232": 2.43, "Si114–P232": 2.3, "Si116–H233": 1.57}, "broken_bonds_angstrom": {"Si108–Si116": 3.39}}, {"eV_higher": 0.35, "net_spin_moment_mu_B": 1, "new_bonds_angstrom": {"Ge87–P232": 2.39, "Si97–P232": 2.27, "Si104–H233": 1.62, "Ge105–P232": 2.36, "Ge105–H233": 1.7, "Si114–P232": 2.31}, "broken_bonds_angstrom": {"Si104–Ge105": 3.32}}, {"eV_higher": 0.51, "net_spin_moment_mu_B": 1, "new_bonds_angstrom": {"Ge87–P232": 2.41, "Si97–P232": 2.58, "Ge105–P232": 2.43, "Si114–P232": 2.31, "P232–H233": 1.51}}]}, "charge 0": {"r²SCAN": [{"eV_higher": 0.32, "net_spin_moment_mu_B": 0, "new_bonds_angstrom": {"Ge87–P232": 2.38, "Si97–P232": 2.3, "Ge105–P232": 2.44, "Si114–P232": 2.32, "Si115–H233": 1.54}}, {"eV_higher": 0.54, "net_spin_moment_mu_B": 0, "new_bonds_angstrom": {"Ge87–P232": 2.36, "Si97–P232": 2.27, "Ge105–P232": 2.39, "Si114–P232": 2.33, "Si114–H233": 1.65}}, {"eV_higher": 0.61, "net_spin_moment_mu_B": 0, "new_bonds_angstrom": {"Ge87–P232": 2.39, "Si97–P232": 2.3, "Ge105–P232": 2.43, "Si108–H233": 1.65, "Si114–P232": 2.31}}, {"eV_higher": 0.68, "net_spin_moment_mu_B": 0, "new_bonds_angstrom": {"Ge87–P232": 2.31, "Si97–P232": 2.23, "Ge105–H233": 1.54, "Si114–P232": 2.23}}, {"eV_higher": 0.78, "net_spin_moment_mu_B": 0, "new_bonds_angstrom": {"Ge87–P232": 2.36, "Si97–P232": 2.52, "Ge105–P232": 2.4, "Si114–P232": 2.28, "P232–H233": 1.58}}]}}, "run_times": ["r²SCAN relaxation in our DFT code, 32 runs (231 to 232 atoms): 51 to 749 s each on 16 vCPUs (AMD EPYC, AMD EPYC 9755, Intel Xeon, Intel Xeon 6975P-C, Intel Xeon Platinum 8259CL).", "search of the defect's forms with the learned potential PET-MAD, 6 runs (231 to 232 atoms): 140 to 873 s each on 16 vCPUs (AMD EPYC, Intel Xeon).", "r²SCAN single point with a search for lower states in our DFT code, 6 runs (231 to 232 atoms): 135 to 231 s each on 16 vCPUs (AMD EPYC, Intel Xeon 6975P-C).", "r²SCAN rough single points on the proposed forms in our DFT code, 19 runs (231 to 232 atoms): 62 to 216 s each on 16 vCPUs (AMD EPYC, AMD EPYC 9755, Intel Xeon, Intel Xeon 6975P-C).", "r²SCAN relaxation in our DFT code, 52 runs (231 to 232 atoms): 11 to 38 s each on one H100.", "relaxations with a learned potential, and not DFT, 16 runs (231 to 232 atoms): 6 to 14 s each on one shared H100.", "r²SCAN single point with a search for lower states in our DFT code, 5 runs (231 to 232 atoms): 11 to 19 s each on one H100.", "HSE06 relaxation in our DFT code, 6 runs (231 to 232 atoms): 279 to 903 s each on 16 vCPUs (AMD EPYC, Intel Xeon).", "HSE06 single point with a search for lower states in our DFT code (231 atoms): 31 s on one H200.", "HSE06 relaxation in our DFT code, 10 runs (231 to 232 atoms): 17 to 36 s each on one H100.", "HSE06 single point with a search for lower states in our DFT code, 4 runs (231 to 232 atoms): 34 to 39 s each on one H100.", "HISS single point with a search for lower states in our DFT code, 4 runs (231 to 232 atoms): 49 to 53 s each on one H100.", "HISS single point with a search for lower states in our DFT code (231 atoms): 48 s on one H200.", "TASK single point with a search for lower states in our DFT code, 4 runs (231 to 232 atoms): 14 to 18 s each on one H100.", "TASK single point with a search for lower states in our DFT code (231 atoms): 124 s on 16 vCPUs (AMD EPYC).", "r²SCAN displacements of hydrogen in our DFT code (232 atoms): 455 s on 16 vCPUs (Intel Xeon 6975P-C).", "HSE06 single point with a search for lower states in our DFT code, 3 runs (232 atoms): 608 to 1,211 s each on 32 vCPUs (AMD EPYC, AMD EPYC 9755, Intel Xeon)."]}